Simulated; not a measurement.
{"film": "amorphous In–Ga oxide (In:Ga = 3:1)", "defect": "one added H", "method": "Plane-wave PAW DFT in VASP 6.6.1, with the potentials In_d, Ga_d_GW, Zn, O and H, at 450 eV, in a periodic amorphous cell of about 72 metal atoms, made self-consistent at the one k-point (¼, ¼, ¼). Each run begins with a rough one in PBEsol, which in a charged cell gives a BRMIX warning, as it starts from neutral atoms. Every run is a single point at a structure that r²SCAN relaxed in our DFT code, in a cell that a learned potential had quenched. A defect's structure is a minimum from a search about one site. It needn't be the lowest there, nor its charge the stable one. The cell has one defect for about 100 O, and a uniform background cancels any charge. Its O are matched to the perfect film's by the least movement, which also names any vacant site, and a distance from the defect is from the nearest of that site and its H. r²SCAN and LAK are meta-GGAs, and HSE06 is a screened hybrid. A shift is a core electron's binding energy, as XPS sees it, less its element's mean in the perfect cell. An initial-state shift has no hole, and is that of the depth of r²SCAN's 1s level, for the metals too. A shift with the hole comes from the cost in total energy of taking an electron from one atom's O 1s, In 3d, Ga 2p or Zn 2p shell and out of the cell, while the valence electrons relax, without spin, and the atoms and the other core electrons are held. That cost less the 1s level's depth is set against its mean over eight O, or two atoms of that metal, drawn at random from the perfect cell, and the difference is added to the initial-state shift. A defect's cell is aligned with the perfect one on the levels of the half of the atoms that lie furthest from the defect. The atoms described are any hydroxyl's O, the nearest metal to any H on metal and, where electrons are trapped, the nearby metal or pair of metals whose spheres gain most s electrons in r²SCAN. Beside an H, those must also match the metals that hold the electrons in our DFT code. If that leaves no O or no metal, the most changed one is added, which is that within 4 Å whose 1s level the defect moves most, up or down. In, Ga and Zn count as bonded to O within 2.65, 2.35 and 2.5 Å, and to H within 2.45, 2.2 and 2.25, and H to O within 1.3.", "film's_making": "The film is modelled by 8 cubic, periodic and stoichiometric cells of 180 atoms, with no surface and no hydrogen of their own. A learned potential cooled each from a melt, at 10 K/ps from 1,900 to 700 K, at no pressure. r²SCAN relaxed the cells to zero pressure, though a cube keeps a shear stress of about 1 GPa, and aged them: it put a vacancy (neutral, and +2) or a proton at each O, or a hydride beside each metal atom, relaxed, undid that and relaxed again, and kept any form that was over 0.04 eV lower with no O–O or metal–metal bond. A wider search can still find lower ones. A sputtered or ALD film isn't made so, and its structure may differ.", "known_errors": "An initial-state shift can have the wrong sign beside a defect: in our first 450 or so defects, r²SCAN's hole added 0.4 to 1.0 eV at a hydroxyl, and took 0.3 to 1.0 eV from a metal with trapped electrons, 0.2 ± 0.1 from a hydride's metal and 0.1 ± 0.2 from an O beside a vacancy. Beside a charged defect that was alone, with no free carriers, the shifts would be roughly 0.2 eV higher for each positive charge and lower for each negative one, which can be 100% of them, and that isn't added. The few drawn atoms leave the zero of the shifts with a hole unsure by about 0.04 eV, or 8% of a shift of 0.5 eV. In five defects' cells, a cutoff of 600 eV or four k-points moved r²SCAN's shifts by at most 0.01 eV, or 2% of their mean size. Between gases, such shifts were within about 5% of those of PySCF with all electrons, though each metal had only two or three gases. No larger cell was tried, and no second code has repeated a film.", "lab_check": "Against hydroxyls' measured O 1s shifts in eight crystalline hydroxides and oxyhydroxides, r²SCAN's were 14% (0.16 eV) off on average, mostly too small, which passes our bar of 25%. LAK's and HSE06's were 12% off. In amorphous InGaZnO₄, ZnGa₂O₄ and ZnAl₂O₄, seven separations of O 1s from a metal's line, less the same in that metal's own oxide, were 92% (0.23 eV) off in r²SCAN, which misses that bar, though the sources themselves scatter by 0.1 to 0.3 eV. The shifts of metal–metal bonds in GaSe and InSe had the right sign and were 33% too small, but are too few for a test. No shift at a vacancy or a hydride was checked.", "series": "XPS shifts: added H atoms in amorphous In–Ga oxide (In:Ga = 3:1)", "cell": {"name": "cell 6, site 169", "atoms_with_no_defect": "In54 Ga18 O108", "side_Å": 13.28, "film's_density_g/cm³": 6.51}, "charge": "−1", "hydrogen_is": "H on metal", "atoms_within_4_Å_of_the_defect_or_described_below,_by_their_numbers_in_this_cell,_xyz_in_Å": "H 180: 0.00 0.00 0.00; In 7: 1.33 -1.28 0.00; In 24: -0.95 1.24 -1.34; O 161: -2.39 0.34 0.33; O 89: -1.32 -0.65 -2.32; In 51: -2.16 -1.63 -0.55; O 111: 0.93 2.21 -1.44; O 155: 0.15 1.66 2.26; O 167: 1.71 -0.63 -2.14; O 169: 2.64 0.35 0.91; In 10: -1.49 0.35 2.41; O 165: -0.46 -2.81 -0.27; O 141: 1.22 -2.21 1.92; O 98: -1.75 -1.73 2.24; In 12: 2.82 1.15 -1.68; In 1: 2.13 1.33 2.73; O 78: 2.99 -2.46 -0.56; In 27: 0.34 -0.89 -3.87", "about_this_form": ["This form came from a search for H on metal, which usually isn't the lowest at this charge: in r²SCAN a hydroxyl beside a metal–metal bond is often lower."], "atoms": [{"line": "O 1s of atom 161", "is": "the most changed O within 4 Å", "neighbours_(and_how_many_O_each_metal_has)": "In at 2.17 Å (5 O), In at 2.27 Å (5 O), In at 2.28 Å (6 O), In at 2.39 Å (5 O)", "from_the_defect_Å": 2.44, "in_the_perfect_film": "In at 2.17 Å (6 O), In at 2.22 Å (5 O), In at 2.23 Å (5 O), In at 2.31 Å (6 O)", "moved_from_there_Å": 1.62, "initial-state_shift_in_r²SCAN_eV": 0.04, "of_which_the_change_from_the_perfect_film_eV": -0.23, "shift_with_the_hole_eV": {"r²SCAN": -0.34, "LAK": -0.36, "HSE06": -0.34}}, {"line": "In 3d of atom 7", "is": "the nearest metal to an H on metal", "neighbours": "O at 2.11, 2.14, 2.27, 2.28 and 2.37 Å; H at 1.84 Å; nearest metal Ga at 3.30 Å", "from_the_defect_Å": 1.84, "in_the_perfect_film": "O at 2.13, 2.17, 2.17, 2.28, 2.31 and 2.33 Å; nearest metal Ga at 3.28 Å", "moved_from_there_Å": 0.18, "initial-state_shift_in_r²SCAN_eV": 0.15, "of_which_the_change_from_the_perfect_film_eV": -0.01, "shift_with_the_hole_eV": {"r²SCAN": -0.01, "LAK": 0.0, "HSE06": -0.03}}], "other_atoms_within_4_Å": {"columns": "the atom (and its neighbours), its distance from the defect in Å, its initial-state shift in r²SCAN, and the change in that from the perfect film, in eV", "rows": ["In 24 (5 O and 1 H, was 6 O) 2.06 0.57 0.53", "O 89 (In4) 2.74 0.25 0.22", "In 51 (5 O) 2.76 0.32 0.05", "O 111 (In3) 2.80 -0.13 0.19", "O 155 (In3) 2.81 0.22 0.09", "O 167 (In4) 2.81 0.03 -0.03", "O 169 (In3) 2.82 -0.13 -0.07", "In 10 (5 O) 2.85 0.25 0.00", "O 165 (In4) 2.86 0.52 0.05", "O 141 (In2Ga) 3.17 -0.06 -0.17", "O 98 (In3) 3.33 -0.09 0.09", "In 12 (5 O) 3.48 -0.04 0.04", "In 1 (5 O) 3.71 0.44 0.07", "O 78 (In2Ga) 3.91 -0.11 -0.10", "In 27 (6 O) 3.98 0.56 0.07"]}, "initial-state_shifts_in_r²SCAN_of_the_cell's_108_O": {"mean_change_from_the_perfect_film_of_the_10_within_4_Å_eV": 0.0, "greatest_eV": {"here": 0.72, "at_the_same_sites_in_the_perfect_film": 0.85}, "number_over_+0.8_eV": {"here": 0, "at_the_same_sites_in_the_perfect_film": 3}}, "rough_addition_to_the_shifts_beside_the_defect_if_it_were_alone,_with_no_background_or_free_carriers,_as_a_point_charge_in_the_film's_calculated_static_permittivity_eV": -0.17, "mean_seconds_for_one_hole_on_16_vCPUs,_with_the_last_two_starting_from_r²SCAN's_orbitals": {"the start in PBEsol": 222, "r²SCAN": 309, "LAK": 456, "HSE06": 2110}, "run_times": ["r²SCAN ground state, with core levels and field gradients, in VASP, 2 runs (180 to 181 atoms): 455 to 853 s each on 16 vCPUs (AMD EPYC).", "single points with a core hole in r²SCAN, then LAK, then HSE06, in VASP, 2 runs (181 atoms): 2,779 to 3,418 s each on 16 vCPUs (AMD EPYC, Intel Xeon).", "LAK ground state, with core levels and field gradients, in VASP (181 atoms): 1,113 s on 16 vCPUs (AMD EPYC).", "HSE06 ground state, with core levels and field gradients, in VASP (181 atoms): 3,685 s on 16 vCPUs (AMD EPYC)."]}